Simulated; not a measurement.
{"formula": "BaZnSiS4", "space_group": "Fdd2", "property": "band gap under pressure", "method": {"name": "r²SCAN+rVV10, from cells of slightly less and more volume with the shape and atoms relaxed, at 0 K", "program": "dft", "known_error": "In our tests of r²SCAN on nine mostly stiff crystals without moments, the gap's dE/d ln V was on average 1.0 eV from the measured one and its dE/dP 7 meV per GPa, though a soft crystal's error per GPa can be many times that."}, "notes": ["The remaining notes are on the crystal's structure and ground state.", "The gap in r²SCAN+rVV10 is typically 20 to 30% too narrow, by our tests."], "caution": "Some of these results are doubtful; see the notes after them.", "values": {"gap_slope_with_pressure_meV_per_GPa": 7.0, "gap_slope_with_log_volume_eV": -0.29, "least_direct_gap_slope_with_log_volume_eV": -0.02, "hydrostatic_bulk_modulus_GPa": 41.6}, "structure": {"cell": {"a": 20.866, "b": 21.753, "c": 12.105}, "sites": [["Ba", "8a", 0, 0, 0], ["Ba", "8a", 0, 0, 0.4939], ["Ba", "16b", 0.0021, 0.2493, 0.997], ["Zn", "16b", 0.0757, 0.3746, 0.2889], ["Zn", "16b", 0.111, 0.3757, 0.7547], ["Si", "16b", 0.0686, 0.125, 0.2087], ["Si", "16b", 0.1101, 0.1252, 0.7495], ["S", "16b", 0.0254, 0.375, 0.6371], ["S", "16b", 0.0308, 0.1244, 0.8588], ["S", "16b", 0.0517, 0.126, 0.3809], ["S", "16b", 0.0569, 0.3752, 0.1037], ["S", "16b", 0.1172, 0.2023, 0.6407], ["S", "16b", 0.1176, 0.0488, 0.6393], ["S", "16b", 0.1188, 0.0478, 0.1425], ["S", "16b", 0.1192, 0.2015, 0.141]], "relaxed_in": "r²SCAN+rVV10", "starting_structure": "a guess, made by putting other elements into another crystal's structure, and relaxing or resizing it with learned potentials"}, "ground_state": {"method": "r²SCAN+rVV10", "program": "dft", "energy_above_hull_meV_per_atom": 3, "band_gap_eV": 3.36, "magnetic_order": "none"}, "notes_on_the_results": {"notes": ["With 2% less and more volume (steps of 0.02 in ln V), and the shape and atoms relaxed, the pressure changes by +0.87 and −0.79 GPa, which is a bulk modulus of 41.6 GPa. Each 1% of volume changes a by 0.25%, b by 0.52% and c by 0.24%.", "The r²SCAN+rVV10 gap changes by +6 meV when squeezed and by −6 meV when stretched, so dE/d ln V is −0.29 eV and dE/dP is 7.0 meV per GPa.", "The least direct gap changes by −2 meV when squeezed and by −2 meV when stretched, so its dE/d ln V is −0.02 eV and its dE/dP is 0.5 meV per GPa. The two sides differ, so that slope is rough.", "A slope of under 1 eV in the volume is within the method's error, so even its sign is unsure."]}, "run_times": {"this_property": ["r²SCAN+rVV10 relaxation in a fixed cell, 6 runs (56 atoms, 3×3×3 k-mesh): from 33 s (1 step) to 4.3 min (5 steps) on 16 vCPUs (Intel Xeon), summing to 9.7 min.", "r²SCAN+rVV10 single point with band energies, 3 runs (56 atoms, 2×2×2 k-mesh, bands at 14 k-points): 46 to 53 s each on 16 vCPUs (Intel Xeon), summing to 2.5 min.", "Together these used 3.2 vCPU-hours."]}}